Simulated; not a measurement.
{"formula": "La2NiPd", "space_group": "Amm2", "property": "optical response and colour of a metal", "method": {"name": "r²SCAN", "program": "dft", "known_error": "In our tests on 21 metals, its reflectance near 633 nm missed the measured one by 4 percentage points in the median, but by 19 to 28 in copper, TiN and AuAl₂, and in an earlier test by 38 in VN."}, "notes": ["The spectrum is that of independent particles, without local fields or spin–orbit coupling. The free electrons' damping isn't calculated, but taken as 0.1 eV. The transitions between bands are smeared by 0.1 eV, and their lifetimes, which would smooth peaks and dips, are left out.", "A reflectance is a flat surface's at normal incidence, and the colour is that of its mirror reflection in daylight. They and ε are means over polarisations. The film is free-standing and has that mean ε, and the sunlight is AM1.5G. The sphere is far smaller than the wavelength, and a value for a range is a mean over photon energy.", "r²SCAN misplaces the f levels of La, so the transitions from or to them are unreliable.", "The lowest plasmon is taken as the first energy at which ε₁ rises through zero with an ε₂ under 2, or under 5 if that zero is sharp. The strongest peak of energy loss can lie far higher. Over 8 eV ε₁ often grazes zero, so the plasmon can be many eV wide, and another zero could have counted. Its energy hasn't been tested against measurement."], "values": {"unscreened_plasma_energy_of_free_electrons_eV": 4.69, "least_unscreened_plasma_energy_over_polarisations_eV": 4.0, "polarisation_of_plasmon_and_onset": "along a", "lowest_plasmon_eV": 11.09, "interband_onset_eV": null, "reflectance_percent": {"450 nm": 49, "550 nm": 52, "633 nm": 57, "650 nm": 58}, "permittivity_at_633_nm": {"ε1": -3.9, "ε2": 19}, "interband_ε2": {"0.5 eV": 35, "0.75 eV": 25, "1 eV": 17, "1.25 eV": 20, "1.5 eV": 24, "2 eV": 18, "3 eV": 12, "5 eV": 6.7}, "plasmonic_quality_−ε1/ε2_at_633_nm": 0.2, "colour_CIELAB": {"L*": 78, "a*": 1, "b*": 4, "C*": 4}, "sunlight_absorbed_by_an_opaque_piece_percent": 42, "daylight_through_a_10_nm_film_percent": 27, "width_of_hyperbolic_range_eV": 0.0, "absorption_of_a_small_sphere_in_water_um2_per_um3": {"400 to 700 nm": 18, "700 to 1350 nm": 6.0}, "mean_interband_ε2_from_800_to_2500_nm": 23}, "structure": {"cell": {"a": 4.526, "b": 3.924, "c": 10.927}, "sites": [["La", "2a", 0, 0, 0], ["La", "2b", 0.5, 0, 0.27], ["Ni", "2a", 0, 0, 0.7196], ["Pd", "2b", 0.5, 0, 0.5548]], "relaxed_in": "r²SCAN", "starting_structure": "a calculated one from the Open Quantum Materials Database"}, "ground_state": {"method": "r²SCAN", "program": "dft", "energy_above_hull_meV_per_atom": 19, "magnetic_order": "none"}, "notes_on_the_results": {"notes": ["The free electrons' plasma energy is 4.69 eV (5.2 along a, 4.7 along b and 4.0 along c). The plasmon is given for light polarised along a, where the crystal conducts best. That polarisation's ε₁ first rises through zero at 2.23 eV, but with an ε₂ of 14 that is too damped to count as a plasmon. The lowest zero that is sharp, or has little loss, is the plasmon at 11.09 eV.", "Up to 8 eV, the mean ε₂ of the transitions between bands has a local peak of 24 at 1.6 eV. For light polarised along a, the ε₂ of the transitions between bands is already over 1 at 0.3 eV, the lowest energy that is looked at, so no onset is given. A clear window, in which it stays under 1 just above the plasmon, is looked for only where the plasmon lies under 5 eV.", "At 633 nm, depending on the polarisation, it reflects 56% along a, 58% along b and 58% along c, a contrast of 3 points by the unrounded values.", "The absorption of a small sphere of it in water has no strong, clear peak between 0.5 and 5 eV, but rises to 80 μm² per μm³ by 5 eV. The sphere's plasmon needs ε₁ near −3.5 and a small ε₂.", "From 1.09 eV to 1.79 eV, ε₁ is negative for one polarisation and positive for another, and that is the widest of several such stretches. But to count as hyperbolic it has to be larger in size than ε₂ in both, and no such range is 0.05 eV wide. Within that stretch it comes nearest at 1.16 eV, where ε is −6.3 + 18i along a, 3.1 + 23i along b and 5.2 + 15i along c."]}, "run_times": {"this_property": ["r²SCAN single point with independent-particle optics (4 atoms, 576 k-points, 93 bands, k·p interpolation between the k-points): 1.9 min on 4 vCPUs (AMD EPYC)."]}}